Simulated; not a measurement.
{"film": "amorphous InGaZnO₄ (cooled at 3 K/ps)", "defect": "an oxygen vacancy", "method": "Plane-wave PAW DFT in VASP 6.6.1, with the potentials In_d, Ga_d_GW, Zn, O and H, at 450 eV, in a periodic amorphous cell of about 72 metal atoms, made self-consistent at the one k-point (¼, ¼, ¼). Each run begins with a rough one in PBEsol, which in a charged cell gives a BRMIX warning, as it starts from neutral atoms. Every run is a single point at a structure that r²SCAN relaxed in our DFT code, in a cell that a learned potential had quenched. A defect's structure is a minimum from a search about one site. It needn't be the lowest there, nor its charge the stable one. The cell has one defect for about 100 O, and a uniform background cancels any charge. Its O are matched to the perfect film's by the least movement, which also names any vacant site, and a distance from the defect is from the nearest of that site and its H. The O K edge is the absorption of X-rays by one O's 1s electron, in the dipole approximation, as the mean of three polarisations. The cell is made self-consistent, without spin, with a whole 1s electron or half of one taken from that O and from the cell, in the meta-GGA r²SCAN or LAK. With that density held, the empty levels are found at four special k-points. A line's energy is its level, plus the cost in total energy of the whole hole in the same functional, plus one constant for each method, which puts crystalline ZnO's highest peak at 537.6 eV, the median of seven published spectra, which span 1.1 eV. Lines are Gaussians, 1 eV wide at half height, and there are no vibrations or excitations of a second electron. Everything is for 528 to 548 eV. The edge is where the cross-section first reaches 0.25 Mb, the mean energy is weighted by it, and a peak is a maximum that stands out by 3% of the highest. An initial-state shift is the depth of r²SCAN's 1s level with no hole, less the mean in the perfect cell. For that, the levels of the half of the atoms that lie furthest from the defect are aligned with the perfect cell's. The O is the hydroxyl's, or at a vacancy the one within 4 Å whose level the vacancy changes most, up or down. It's compared with the O at the same site of the perfect film. A film's spectrum would be the mean over all its O. The initial-state shifts aren't corrected for the charged defect's periodic images or background. In, Ga and Zn count as bonded to O within 2.65, 2.35 and 2.5 Å, and to H within 2.45, 2.2 and 2.25, and H to O within 1.3.", "film's_making": "The film is modelled by 8 cubic, periodic and stoichiometric cells of 168 atoms, with no surface and no hydrogen of their own. A learned potential cooled each from a melt, at 3 K/ps from 1,900 to 700 K, at no pressure. r²SCAN relaxed the cells to zero pressure, though a cube keeps a shear stress of about 1 GPa, and aged them: it put a vacancy (neutral, and +2) or a proton at each O, or a hydride beside each metal atom, relaxed, undid that and relaxed again, and kept any form that was over 0.04 eV lower with no O–O or metal–metal bond. A wider search can still find lower ones. A sputtered or ALD film isn't made so, and its structure may differ.", "known_errors": "At three sites in r²SCAN with a whole hole, a 3×3×3 mesh in place of the four k-points changed the cross-section by 1% on average, and moved the edge and peaks by at most 0.1 eV, though a faint peak can come or go. No larger cell was tried, and no second code has repeated a spectrum.", "lab_check": "Six measured peaks of crystalline β-Ga₂O₃, In₂O₃ and Mg(OH)₂ were compared with our nearest ones. On the scale that we had fixed beforehand, from the highest peaks of ZnO and MgO, r²SCAN's with a whole hole were 1.0 eV off on average, or 30% of the peaks' spacing, which misses our bar of 15%. That matched different peaks of MgO, so after seeing the spectra we set the scale here on ZnO alone. On it the miss is 0.5 eV (15%) with a whole hole in either functional, which is no fresh test. Half a hole does as well on the oxides, but gives no separate first peak in the hydroxide. The heights weren't checked, and we found no measured spectrum of a film like these or of a defect.", "series": "O K edges: oxygen vacancies in amorphous InGaZnO₄ (cooled at 3 K/ps)", "cell": {"name": "cell 2, site 90", "atoms_with_no_defect": "In24 Ga24 Zn24 O96", "side_Å": 12.95, "film's_density_g/cm³": 5.88}, "charge": "+2", "metals_about_the_vacant_site_in_the_perfect_film": "InGaZn2", "atoms_within_4_Å_of_the_defect_or_described_below,_by_their_numbers_in_this_cell,_xyz_in_Å": "the vacant site: 0.00 0.00 0.00; O 77: 1.66 -0.56 -0.34; Zn 57: -2.03 -0.13 0.66; Zn 52: 0.71 1.75 1.10; Ga 37: 1.25 0.68 -1.67; In 21: 0.72 -2.10 0.62; O 109: -1.16 1.93 0.51; O 129: -0.79 -1.19 1.96; O 76: -0.03 -0.29 -2.68; O 120: -2.51 -0.50 -1.13; Ga 35: -1.28 -1.45 -2.11; O 101: 1.79 0.61 2.23; O 75: 2.20 1.94 -0.40; O 116: -0.68 -2.75 -0.90; O 103: 0.37 2.50 -2.05; Ga 45: -1.15 2.99 -1.01; In 14: 3.35 0.42 0.63; Zn 63: 1.07 -0.85 3.33; O 148: -3.07 0.48 2.16; O 79: 2.52 0.45 -2.99; O 88: 1.99 -2.47 2.41", "about_this_form": ["A wider search in r²SCAN has since found a lower form at this site and charge.", "The perfect film here is a lower form of the cell, to which the search for this defect led."], "O": "atom 103", "is": "the most changed O within 4 Å", "neighbours_(and_how_many_O_each_metal_has)": "Ga at 1.90 Å (4 O), Ga at 2.06 Å (5 O), In at 2.17 Å (5 O), In at 2.27 Å (5 O)", "from_the_defect_Å": 3.26, "in_the_perfect_film": "Ga at 1.86 Å (4 O), In at 2.06 Å (5 O), In at 2.20 Å (5 O)", "moved_from_there_Å": 0.25, "initial-state_shift_in_r²SCAN_eV": 0.55, "of_which_the_change_from_the_perfect_film_eV": 0.69, "absorption_in_the_perfect_film": {"cross-section_in_Mb_at_every_0.5_eV_from_528_eV": {"r²SCAN, whole hole": "0.00 0.00 0.00 0.00 0.00 0.02 0.06 0.16 0.35 0.62 0.78 0.79 0.74 0.76 0.80 0.81 0.87 1.00 0.98 0.77 0.62 0.61 0.62 0.55 0.50 0.46 0.42 0.39 0.35 0.34 0.33 0.32 0.31 0.31 0.33 0.34 0.34 0.37 0.41 0.42 0.40", "r²SCAN, half a hole": "0.00 0.00 0.00 0.00 0.01 0.04 0.10 0.21 0.38 0.60 0.73 0.70 0.67 0.75 0.83 0.85 0.96 1.18 1.15 0.96 0.85 0.86 0.81 0.72 0.65 0.61 0.57 0.51 0.47 0.43 0.38 0.35 0.35 0.37 0.39 0.37 0.39 0.44 0.47 0.45 0.42", "LAK, whole hole": "0.00 0.00 0.00 0.00 0.00 0.02 0.07 0.17 0.37 0.61 0.75 0.76 0.73 0.76 0.82 0.84 0.90 0.98 0.91 0.70 0.55 0.55 0.58 0.53 0.48 0.45 0.41 0.38 0.35 0.33 0.33 0.32 0.30 0.30 0.31 0.33 0.33 0.36 0.40 0.41 0.40"}, "peaks_in_eV_(and_Mb)": {"r²SCAN, whole hole": "533.2 (0.80), 536.7 (1.02)", "r²SCAN, half a hole": "533.1 (0.74), 536.7 (1.20), 546.9 (0.47)", "LAK, whole hole": "533.3 (0.77), 536.6 (0.99), 538.9 (0.58)"}, "edge_eV": {"r²SCAN, whole hole": 531.78, "r²SCAN, half a hole": 531.65, "LAK, whole hole": 531.74}, "mean_energy_eV": {"r²SCAN, whole hole": 538.45, "r²SCAN, half a hole": 538.67, "LAK, whole hole": 538.41}}, "absorption_with_the_defect": {"cross-section_in_Mb_at_every_0.5_eV_from_528_eV": {"r²SCAN, whole hole": "0.00 0.00 0.00 0.00 0.00 0.00 0.02 0.06 0.15 0.38 0.73 1.03 1.06 0.91 0.79 0.79 0.83 0.86 0.90 0.92 0.80 0.66 0.58 0.53 0.53 0.55 0.50 0.45 0.41 0.37 0.35 0.34 0.35 0.40 0.44 0.44 0.43 0.38 0.31 0.31 0.33", "r²SCAN, half a hole": "0.00 0.00 0.00 0.00 0.00 0.01 0.04 0.10 0.22 0.41 0.68 0.89 0.92 0.91 0.91 0.88 0.86 0.95 1.09 1.12 1.04 0.89 0.74 0.70 0.73 0.70 0.66 0.60 0.51 0.46 0.41 0.39 0.43 0.48 0.50 0.50 0.48 0.41 0.37 0.37 0.39", "LAK, whole hole": "0.00 0.00 0.00 0.00 0.00 0.00 0.02 0.06 0.17 0.41 0.74 1.00 1.00 0.86 0.77 0.81 0.88 0.87 0.86 0.85 0.73 0.61 0.54 0.50 0.50 0.51 0.47 0.44 0.40 0.37 0.36 0.34 0.34 0.39 0.42 0.42 0.41 0.37 0.31 0.31 0.33"}, "peaks_in_eV_(and_Mb)": {"r²SCAN, whole hole": "533.8 (1.08), 537.3 (0.93), 545.2 (0.44)", "r²SCAN, half a hole": "533.8 (0.92), 537.3 (1.13), 545.5 (0.50)", "LAK, whole hole": "533.7 (1.04), 536.1 (0.88), 545.1 (0.42)"}, "edge_eV": {"r²SCAN, whole hole": 532.26, "r²SCAN, half a hole": 532.1, "LAK, whole hole": 532.2}, "mean_energy_eV": {"r²SCAN, whole hole": 538.61, "r²SCAN, half a hole": 538.86, "LAK, whole hole": 538.58}}, "change_from_the_perfect_film_eV": {"edge": {"r²SCAN, whole hole": 0.48, "r²SCAN, half a hole": 0.45, "LAK, whole hole": 0.46}, "mean energy": {"r²SCAN, whole hole": 0.16, "r²SCAN, half a hole": 0.19, "LAK, whole hole": 0.17}}, "run_times": ["r²SCAN ground state, with core levels and field gradients, in VASP, 2 runs (167 to 168 atoms): 637 to 924 s each on 16 vCPUs (AMD EPYC, Intel Xeon).", "r²SCAN single point with a core hole, and its absorption at that density, in VASP, 2 runs (167 to 168 atoms): 2,309 to 3,161 s each on 16 vCPUs (AMD EPYC, Intel Xeon).", "r²SCAN single point with half a core hole, and its absorption at that density, in VASP, 2 runs (167 to 168 atoms): 2,066 to 2,119 s each on 16 vCPUs (AMD EPYC, Intel Xeon).", "LAK single point with a core hole, and its absorption at that density, in VASP, 2 runs (167 to 168 atoms): 2,378 to 2,582 s each on 16 vCPUs (AMD EPYC).", "LAK ground state, with core levels and field gradients, in VASP, 2 runs (167 to 168 atoms): 738 to 764 s each on 16 vCPUs (AMD EPYC, Intel Xeon)."]}